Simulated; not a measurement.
{"formula": "La2Rh4Zn3", "space_group": "Cmce", "property": "Bader charges", "method": {"name": "r²SCAN, with Bader's analysis of the density", "program": "our DFT code", "known_error": "In our tests on over 100 crystals, our DFT code's and VASP's mean charges of an element differed by 0.01 e in the median, and by about 0.3 e at most, in perchlorates, where our DFT code's match a calculation with all the electrons."}, "notes": ["Sites are numbered by element in the order of the structure's list, and are given only where an element's atoms differ by 0.05 e or more.", "A Bader charge is not an oxidation state: in a salt it's usually smaller, and in an alloy it also counts how the atoms share the space.", "Our own script averages the atoms' charges, and gives any maximum of the density on a bond between two like atoms of a non-metal or metalloid to those atoms.", "Electrons between the atoms, as in an electride, count as an atom's unless the density has a maximum there."], "structure": {"cell": {"a": 5.669, "b": 15.915, "c": 7.144}, "sites": [["La", "8f", 0, 0.1051, 0.4163], ["Rh", "8e", 0.25, 0.4279, 0.25], ["Rh", "8f", 0, 0.1704, 0.0169], ["Zn", "4a", 0, 0, 0], ["Zn", "8e", 0.25, 0.266, 0.25]], "relaxed_in": "r²SCAN", "starting_structure": "a calculated one from the Open Quantum Materials Database"}, "values": {"mean_charges_e": {"La": 1.41, "Rh": -0.81, "Zn": 0.14}, "charges_of_unlike_sites_e": {"Rh1": -0.78, "Rh2": -0.84, "Zn1": 0.1, "Zn2": 0.16}, "mean_basin_volumes_Å3": {"La": 20.2, "Rh": 19.7, "Zn": 13.9}}, "ground_state": {"method": "r²SCAN", "program": "our DFT code", "energy_above_hull_meV_per_atom": 42, "magnetic_order": "none"}, "run_times": {"this_property": ["Our DFT code, r²SCAN single point with Bader charges (18 atoms, 320 k-points): 34 s on 16 vCPUs (AMD EPYC)."]}}